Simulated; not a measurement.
{"formula": "K2Se2", "space_group": "P-62m", "property": "Pockels effect", "method": {"name": "r²SCAN perturbation theory for χ⁽²⁾, the Raman tensors and the Born charges, and r²SCAN+rVV10 finite displacements for the vibrations at Γ, in a clamped cell at 0 K and at low optical frequency", "program": "The DFT code, with our own scripts for combining those by Veithen, Gonze and Ghosez's formula", "known_error": "In our tests on three crystals whose gaps in r²SCAN are under 1.5 eV, CdSe's r was 0.9 times the measured one, GaAs's 1.4 times, and CuCl's had the wrong sign."}, "notes": ["r is in Voigt's notation, with x along a and z along c. Symmetry gives the entries that aren't listed, and all change sign in the inverted crystal.", "Each largest value is over all polarisations of the light and directions of the field. The field's sense, which isn't given, is the one that makes r positive, and its parts' signs follow that.", "A field E changes the refractive index n by −n³rE/2."], "caution": "The crystal's structure or ground state is in some doubt; see the notes after the results.", "values": {"largest_r_pm_per_V": 0.06, "largest_n3r_pm_per_V": 0.29, "largest_n3r_over_the_permittivity_along_the_field_pm_per_V": 0.06, "of_the_largest_r": {"light_polarised": "along a", "field": "along a", "electrons_part_pm_per_V": -0.04, "ions_part_pm_per_V": 0.1, "clamped_permittivity_along_the_field": 4.64, "vibrations_that_give_most": [{"frequency_cm-1": 117, "part_pm_per_V": 0.29, "kinetic_energy": "91% on K"}, {"frequency_cm-1": 143, "part_pm_per_V": -0.21, "kinetic_energy": "75% on K and 25% on Se"}, {"frequency_cm-1": 129, "part_pm_per_V": 0.08, "kinetic_energy": "82% on K and 18% on Se"}]}, "r_pm_per_V": {"r11": -0.06}, "electrons_parts_pm_per_V": {"r11": 0.04}, "ions_parts_pm_per_V": {"r11": -0.1}, "refractive_indices_for_light_polarised": {"across c": 1.712, "along c": 2.093}}, "structure": {"cell": {"a": 8.842, "c": 5.995}, "sites": [["K", "3f", 0.3146, 0, 0], ["K", "3g", 0.6489, 0, 0.5], ["Se", "2e", 0, 0, 0.2994], ["Se", "4h", "1/3", "2/3", 0.2019]], "relaxed_in": "r²SCAN+rVV10", "starting_structure": "a calculated one from the Materials Project"}, "ground_state": {"method": "r²SCAN+rVV10", "program": "dft", "energy_above_hull_meV_per_atom": 0, "magnetic_order": "none"}, "notes_on_the_results": {"notes": ["The electrons' response keeps r²SCAN's own gap, which is about 1.0 eV on its k-mesh, though a mesh can miss the band edges. The cell is clamped, as above its acoustic resonances, so the part that a piezoelectric strain adds is left out.", "The product n³r is largest for about the same light and field as r.", "The ratio of n³r to the clamped permittivity along the field is largest for about the same light and field as r.", "The remaining notes are on the crystal's structure and ground state.", "At its size, the gap in r²SCAN+rVV10 is typically 20 to 40% too narrow, by our tests, and can be under half the real one."]}, "run_times": {"this_property": ["r²SCAN DFPT Raman tensors and χ⁽²⁾ with their ground state (12 atoms, 36 k-points, 324-point k-mesh for the density and further k-points of its own for the field's response): 9.3 min on 16 vCPUs (Intel Xeon).", "r²SCAN+rVV10 finite-difference Γ-point phonons with their ground state (12 atoms, 45 k-points): 56 s on 16 vCPUs (AMD EPYC).", "r²SCAN DFPT permittivity and Born charges with their ground state (12 atoms, 45 k-points, 96-point k-mesh for the density and further k-points of its own for the field's response): 75 s on 16 vCPUs (AMD EPYC).", "Together these used 3.1 vCPU-hours."]}}